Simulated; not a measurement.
{"formula": "Zn2SeS", "space_group": "P-4m2", "property": "point defect", "of": {"defect": "Zn vacancy"}, "method": {"name": "r²SCAN supercell at one k-point, searched from several starting structures in PBEsol, corrected for its size, and set against HSE06's band edges", "program": "VASP 6.6.1, with our DFT code for the band edges and the permittivity, and pydefect 0.10.1 for the correction", "known_error": "This sort of defect wasn't checked systematically, but donors' levels deeper than 0.1 eV were 0.4 eV from measured ones on average, and anion vacancies' 0.6 eV, and localised holes were up to 0.8 eV too deep; formation energies were 0.5 eV off for Schottky and Frenkel pairs, nearly all in halides, and a like calculation of neutral oxygen vacancies was 0.8 eV off."}, "notes": ["The remaining notes are on the crystal's structure and ground state.", "The gap in r²SCAN is typically 20 to 30% too narrow, by our tests."], "caution": "Some of these results are doubtful; see the notes after them.", "values": {"host_band_gap_eV": 2.76, "stable_charges": [2, 0, -1, -2], "transition_levels": [{"charges": "+2/0", "above_valence_band_eV": 0.23, "below_conduction_band_eV": 2.53}, {"charges": "0/-1", "above_valence_band_eV": null, "below_conduction_band_eV": null}, {"charges": "-1/-2", "above_valence_band_eV": 1.27, "below_conduction_band_eV": 1.49, "kind": "hole localised at the defect"}], "formation_energy_with_fermi_level_at_valence_band_top_eV": {"+2": 1.77, "+1": 2.86, "0": 2.22, "-1": 2.66, "-2": 3.93}, "formation_energy_with_fermi_level_in_mid_gap_eV": 1.17, "growth_for_these_energies": {"favours_the_defect": "most", "chemical_potentials_from_elements_at_0_K_eV": {"Zn": -1.7}, "in_equilibrium_with": ["the phases into which the crystal would decompose, in its place", "elemental Se", "solid ZnSe from the Materials Project"]}, "opposite_growth": {"chemical_potentials_from_elements_at_0_K_eV": {"Zn": 0.0}, "in_equilibrium_with": ["the phases into which the crystal would decompose, in its place", "elemental Zn"], "adds_to_formation_energy_eV": 1.7}, "unpaired_electrons": {"+2": 0, "0": 0, "-1": 1, "-2": 0}, "capture_of_a_carrier": {"charge_before": -1, "captures": "electron", "zero_phonon_line_eV": 1.48, "relaxation_energy_eV": 0.34, "mean_phonon_energy_meV": 22, "huang_rhys_factor": 15.2, "classical_barrier_to_nonradiative_capture_eV": 0.98, "emission_peak_if_radiative_eV": 1.15, "emission_width_at_300_K_eV": 0.32}}, "structure": {"cell": {"a": 3.909, "c": 5.527}, "sites": [["Zn", "2g", 0, 0.5, 0.2629], ["Se", "1a", 0, 0, 0], ["S", "1c", 0.5, 0.5, 0.5]], "relaxed_in": "r²SCAN", "starting_structure": "a calculated one from the Materials Project"}, "ground_state": {"method": "r²SCAN", "program": "our DFT code", "energy_above_hull_meV_per_atom": 10, "magnetic_order": "none"}, "notes_on_the_results": {"notes": ["Charges from +4 to −2 were calculated, in a supercell of 48 atoms whose images lie 10.3 Å apart. There, at one mean-value k-point, away from Γ, VASP relaxed 30 defect structures with PBEsol, and then, with r²SCAN, the best at each charge that the defect held. A relaxation stops, often at its first step in the second functional, once it is predicted to gain under 4 meV more in the first or 8 meV in the second, and that gain is counted. One that runs out of steps may have up to 50 meV left. The size correction (after Kumagai and Oba) uses a static permittivity of 9.0.", "Aligned by the mean electrostatic potential, HSE06's valence-band top lies 0.38 eV below r²SCAN's, and its conduction-band bottom 0.21 eV above r²SCAN's, whose gap is 2.16 eV with the supercell's settings. Unless it is said below, a deep level stays put while those edges move, so its depth changes by that edge's shift.", "The level (+2/0) takes more than one electron at once (negative U), and there the charge +1 lies 0.86 eV higher. The level (0/−1) isn't settled, since if the localised hole comes out too deep, it comes out too near the valence band. The crossing (0/−2) doesn't depend on that, and lies 0.85 eV above the valence-band top. At the level (−1/−2) the hole is localised on a single Se (one with 3 Zn neighbours). Its energy is taken from the orbital that it empties, in the distorted cell with that orbital filled, since r²SCAN would spread it out, and moves with the valence-band top from r²SCAN to HSE06.", "At a charge of −2, its 2 nearest S (at first 2.35 Å away) move by under 0.05 Å on average, and its 2 nearest Se (at first 2.44 Å away) move about 0.15 Å inwards. At a charge of 0, its 2 nearest S (at first 2.35 Å away) move about 0.05 Å outwards, and its 2 nearest Se (at first 2.44 Å away) move about 0.55 Å inwards, and two Se have formed a bond of 2.43 Å. At a charge of +2, one Se atom nearby moves 2.9 Å, into the empty site, and then has 2 S at 2.48 to 2.53 Å and 1 Se at 2.49 Å. At a charge of −1 the defect has the localised hole. 49% of its orbital is on one Se, with 20% in all on two more Se nearby. The first Se's 3 bonds to Zn, of 2.38 Å, lengthen by between 0.06 and 0.09 Å. The Se moves 0.20 Å relative to those neighbours.", "These energies put the crystal 10 meV per atom above its competing phases of other formulas, which is within the functional's error, so it is taken as level with them, which narrows the chemical potentials' range or fixes them.", "At a charge of −1 the defect can capture an electron from the conduction-band bottom, which frees 1.48 eV. The atoms then move, by 3.1 amu^½ Å in mass-weighted distance, and give 0.34 eV to phonons, so the emission peaks at 1.15 eV. Of that relaxation, 0.11 eV is the correction for the cell's size, mostly for the ions' polarisation beyond it. The motion and its forces are only those within the cell. By the forces that set off that motion, the phonons' mean energy is 22 meV, and so the Huang–Rhys factor is 15. That makes the band 0.20 eV wide at half its height in the cold, and 0.32 eV at 300 K. The two states' parabolas cross 0.98 eV up, which is the classical barrier to capture without light. Any error in HSE06's gap passes into these energies. Stiff modes rule the phonons' mean energy, so the Huang–Rhys factor is a lower bound. In our tests in GaN, this method's emission peaks were 0.15 to 0.9 eV too low.", "At a charge of 0 or above, the vacancy's holes can bond the anions around it in many ways. So further starting structures brought those anions together, or moved one towards the empty site. The most promising new structures, if any, were also relaxed in r²SCAN, and count where it finds them clearly lower. A still lower one isn't ruled out. That near the valence-band top, and at so high a charge, (+2/0) may not lie in the gap at all, given the error of the correction for the cell's size.", "These numbers aren't settled, and are only for information. Counted from the valence-band top, the runs put the level (0/−1) at 0.44 eV.", "With the Fermi level less than 0.79 eV below the conduction-band bottom its energy is below zero, so it would form until it had pushed the Fermi level back.", "The level (+2/0) lies inside r²SCAN's own valence band, and would leave the gap if it moved with that edge to HSE06's. At a charge of +2 it has in effect become Se on Zn's site beside a vacancy of Se. No barrier to that change was calculated, so a plain vacancy may persist, with other levels. Only the nearest neighbours are listed, so longer bonds may be left out. HSE06 often makes so wide a gap too narrow, by a few tenths of an eV or, in the widest, by over 2 eV, so levels may lie further from one edge or both than is given, and one just inside the true gap may be missed. The edges' error also passes into the formation energies of charged states, and of those with a shallow or localised carrier."]}, "run_times": {"this_property": ["Our DFT code, r²SCAN single point (4 atoms, 96 k-points): 10 s on 4 vCPUs (AMD EPYC 7R43).", "Our DFT code, HSE06 single point (4 atoms, 108 k-points): 9 s on 16 vCPUs (Intel Xeon).", "Our DFT code, r²SCAN single point with band energies (4 atoms, 216 k-points, bands at 4 k-points): 4 s on 4 vCPUs (AMD EPYC 9R45).", "Our DFT code, r²SCAN DFPT Γ-point phonons, permittivity and Born charges with their ground state (4 atoms, 245 k-points, further k-points of its own for the field's response): 20 s on 4 vCPUs (AMD EPYC 9R45).", "pydefect, finite-size charge corrections, 33 runs: 2 to 4 s each on 4 vCPUs, summing to 81 s.", "Its runs, timed or not, include those on the perfect crystal, and any on an element, but not those behind its hull of competing phases."]}}